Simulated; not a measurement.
{"formula": "UZrSe4", "space_group": "C2/m", "property": "magnetic ground state among collinear orders", "method": {"name": "r²SCAN+rVV10", "program": "dft", "known_error": "On compounds of Ce, Yb and the actinides in our tests, it told rightly whether a magnet has a net moment or is an antiferromagnet in 29 of 41, and gave moments to 30 of 43 that have no magnetic order. Its competing phases and elements may have used any of our builds. Put on one zero, their energies agreed within 0.13 meV per atom in nine of ten, but about one magnetic run in fifty ended in another state."}, "notes": ["The moments are spins alone, and a site's is that within a sphere whose radius is about 0.4 of its atom's shortest bond.", "A label such as Se1 counts that element's sites, in the structure's order.", "The values with spin–orbit coupling rest on a further run, with no atom moved and the spins started along c. All the others leave it out. A small change in an actinide's spin doesn't show that the coupling matters little.", "The polarisation is averaged over about 0.1 eV.", "A partly filled 5f shell has several states in r²SCAN, and a calculation can end in one that is up to 0.1 eV per atom above the lowest, with another gap and another ranking of the magnetic orders.", "The moments on uranium are the spins alone, without the orbital moment, which opposes the spin and is usually as large or larger. The real moments on uranium, and their order, may be quite different, or they may vanish.", "r²SCAN+rVV10 can give a metal moments that are too large, or that the real one lacks, and can choose the wrong order."], "caution": "Some of these results are doubtful; see the notes after them.", "values": {"magnetic_order": "ferromagnetic", "kind_of_order_is_decided_in_this_method": false, "net_moment_μB_per_formula_unit": 2.0, "magnetisation_T": 0.14, "site_moments_μB": {"U": 1.97, "Zr": 0.04, "Se1": -0.04, "Se2": -0.07}, "spin_polarisation_at_fermi_level_percent": 100, "whole_band_gap_of_the_insulating_spin_eV": 1.42, "with_spin_orbit": {"sizes_of_spin_moments_μB": {"U": 1.83}, "net_spin_moment_μB_per_formula_unit": 1.91}, "without_it_on_the_same_k_points": {"sizes_of_spin_moments_μB": {"U": 1.97}, "net_spin_moment_μB_per_formula_unit": 2.0}, "list_of_orders": [{"order": "parallel spins", "energy_meV_per_magnetic_atom": 0}, {"order": "spins opposed in none of the U–U pairs at 3.98 Å, all at 6.66 Å and none at 6.89 Å", "energy_meV_per_magnetic_atom": 0.7}, {"order": "spins opposed in none of the U–U pairs at 3.98 Å, none at 6.66 Å and half at 6.89 Å", "energy_meV_per_magnetic_atom": 11.1}, {"order": "spins opposed in none of the U–U pairs at 3.98 Å, all at 6.66 Å and all at 6.89 Å", "energy_meV_per_magnetic_atom": 29}, {"order": "spins opposed in all of the U–U pairs at 3.98 Å, half at 6.66 Å and none at 6.89 Å", "energy_meV_per_magnetic_atom": 42}]}, "structure": {"cell": {"a": 12.709, "b": 3.982, "c": 6.888, "beta": 101.04}, "sites": [["U", "2a", 0, 0, 0], ["Zr", "2d", 0, 0.5, 0.5], ["Se", "4i", 0.1218, 0, 0.3873], ["Se", "4i", 0.3759, 0, 0.1382]], "relaxed_in": "r²SCAN+rVV10", "starting_structure": "a calculated one from the Alexandria database"}, "ground_state": {"method": "r²SCAN+rVV10", "program": "dft", "energy_above_hull_meV_per_atom": 55}, "notes_on_the_results": {"notes": ["By their coarse meshes of k-points, the list's energies can be several meV off.", "The magnetic order is undecided, since the lowest states are too close to rank with confidence. One of them has opposed spins and no net moment, and the values are for another.", "This is the lowest state found from 12 collinear starts. The list's distances and energies, per U, are from rougher runs with fewer k-points, on the structure relaxed from parallel spins. With the full k-points, and relaxed only where that promised a gain, the best other state lies 1.3 meV per U higher. The list leaves out further states, from +30 up.", "It is a half-metal, with its gap in the minority spin. r²SCAN puts the filled 5f levels of uranium too high and the empty ones too low, which can close a gap, and then makes its magnetic order and spin polarisation unreliable."]}}